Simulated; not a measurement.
{"material": "amorphous SiO₂/largely crystalline HfO₂ with an oxide layer of 75% In and 25% Mg", "family": "dipole layers between amorphous silica and largely crystalline hafnia", "design": {"dopant": "Mg", "codopant": "In", "share": 75}, "added_cations_1e14_per_cm2": {"In": 5.44, "Mg": 1.81}, "method": "Learned potentials made this structure. NEP89 quenched the two films, and PET-MAD relaxed them, and then, with every mass set to 25 u, melted the middle of the stack at 5000 K, held it at 3200 K for 4.5 ps, cooled it to 1400 K in 9 ps and then to 100 K, and relaxed it. r²SCAN at 500 eV (PAW, Γ point, dipole correction) then relaxed it for up to 12 steps, towards 0.12 eV/Å. Atoms tagged 0 stayed where the potentials put them, and those tagged 2 moved as one body. The undoped stacks' and crystalline oxides' values were calculated beforehand in the DFT code, with the same PAW files. A threshold shift is the vacuum step of a blank, which is the same stack with a layer of HfO₂, less this stack's.", "check_against_measurements": "This method missed its check: for six elements, differences between mean shifts were 0.32 V off, where 0.25 was allowed and predicting no change gives 0.44. That supports a large change's direction, and not its size. The other quantities are unchecked. No measured shift was compared for In.", "limits": "There is no silicon channel, gate metal or fixed charge, and the layer was put at the interface by hand. The potentials have no explicit long-range electrostatics. PET-MAD's energies favour large dipoles more than r²SCAN's do, so it probably exaggerates differences between layers. The slab's free faces can set its gap. The melt's height is fixed by an assumed volume for each oxide, which the added thickness mostly repeats.", "note": "This is one small glass. Its step scatters from glass to glass by 0.6 to 1.2 V, depending on the layer, so only the mean of many is a prediction. A state's shares are as the DFT code divides it among the atoms, and another division would give other shares.", "zero_of_the_shifts": "The blank only adds HfO₂ to HfO₂, which should shift nothing, yet its vacuum step lies 0.26 ± 0.05 V from that of the stack with no layer, for an unknown cause. So the zero of these shifts is unsure by about that much, and those from the blank were mostly more negative than the measured ones.", "threshold_shift_of_all_cells_V": {"mean": -0.276, "standard_error": 0.065, "cells": 128, "mean_from_the_stack_with_no_layer": -0.012}, "r2SCAN": {"vacuum_step_hafnia_less_silica_eV": -2.676, "slab_gap_eV": 2.715, "highest_filled_state_shares": {"Si": 0.04, "O": 0.94, "Hf": 0.0, "Mg": 0.01, "In": 0.0}, "lowest_empty_state_shares": {"Si": 0.04, "O": 0.52, "Hf": 0.03, "Mg": 0.01, "In": 0.41}, "threshold_shift_V": 0.274, "largest_force_left_eV_per_angstrom": 0.118, "dopants": {"In": {"effective_coordination_number": 4.8, "oxygen_bond_angstrom": 2.124, "share_of_its_oxygens_on_Si": 0.62, "share_of_its_oxygens_on_Hf": 0.54}, "Mg": {"effective_coordination_number": 4.79, "oxygen_bond_angstrom": 2.057, "share_of_its_oxygens_on_Si": 0.5, "share_of_its_oxygens_on_Hf": 0.5}}, "Si_O_Si_bridges": 38, "oxygens_on_one_Si": 20, "O_O_bonds": 0}, "structure_from_the_learned_potentials": {"cell_angstrom": [10.5, 10.5, 29.0], "elements": "Si O O O O O Si Si Si O O Si O O O O Si O Si O O Si Si O O O Si O O Si O O Si Si O Si O Si O O Si Si Si O O O O O Si O O O O O O O O O Si O O O Si O Si O Si O O O Si O Hf Hf Hf O O O O O O O O O O O O Hf Hf Hf O O Hf Hf Hf O Hf Hf O Hf Hf O O O O O Hf O O O Hf Hf O Hf O O O Hf O Hf O O O O O O O O Hf O O O O O O Hf Hf Hf O Hf O O O O O Mg O In In O In Mg O O O O O O In O In O In", "tags": "1110001011101001010110000001010001111000110010010101001010110110100101012222112221122111111211222121212111221111211122122111122222122121222111221111111111111111111", "positions_angstrom": [[2.624, 6.836, 15.355], [9.001, 5.387, 9.981], [4.038, 10.039, 9.815], [1.648, 9.165, 5.748], [3.771, 7.743, 5.371], [7.476, 1.032, 6.011], [7.91, 3.255, 12.315], [8.667, 5.42, 8.425], [3.858, 3.537, 12.714], [2.276, 5.218, 15.833], [2.082, 2.076, 11.448], [5.131, 8.196, 6.158], [3.27, 1.797, 15.997], [7.151, 5.95, 8.305], [3.136, 3.356, 7.314], [10.491, 6.547, 11.906], [9.757, 3.975, 6.402], [3.736, 2.028, 13.516], [4.71, 3.02, 7.286], [6.954, 3.391, 13.633], [2.078, 4.141, 9.582], [0.182, 9.459, 6.364], [2.316, 7.725, 6.067], [6.136, 0.165, 8.034], [9.752, 8.157, 6.027], [8.655, 4.036, 7.591], [6.038, 0.501, 6.474], [1.32, 2.868, 14.617], [9.465, 2.635, 5.597], [1.703, 3.595, 11.082], [4.958, 1.707, 6.348], [1.26, 6.576, 5.648], [10.224, 6.617, 6.212], [3.563, 8.911, 10.917], [1.9, 0.277, 14.189], [5.776, 2.587, 10.319], [2.122, 9.078, 11.6], [5.891, 5.716, 7.316], [1.317, 1.88, 8.615], [0.708, 3.971, 7.119], [5.662, 10.235, 9.54], [8.494, 1.128, 16.123], [0.189, 0.71, 8.774], [9.818, 6.382, 7.784], [7.196, 9.49, 12.699], [0.458, 9.828, 7.94], [9.933, 0.17, 5.649], [6.43, 6.996, 12.327], [9.016, 1.282, 6.365], [8.672, 4.667, 12.482], [6.062, 6.858, 6.142], [10.357, 0.382, 10.283], [9.345, 1.273, 7.986], [4.539, 5.926, 8.207], [3.597, 7.517, 10.066], [2.402, 7.455, 7.677], [7.792, 4.703, 17.87], [9.585, 5.311, 5.474], [2.445, 1.722, 14.602], [4.538, 4.267, 14.022], [4.741, 8.423, 7.728], [4.663, 8.922, 12.115], [9.754, 5.264, 11.407], [5.104, 2.772, 8.83], [6.228, 8.521, 11.832], [5.697, 9.625, 5.651], [1.774, 3.389, 8.184], [0.166, 3.913, 11.28], [5.662, 4.224, 6.716], [6.022, 1.002, 10.5], [3.788, 7.325, 8.484], [6.413, 8.934, 10.229], [4.338, 4.61, 23.19], [7.838, 9.862, 23.208], [6.088, 1.945, 22.093], [7.838, 0.83, 21.815], [1.31, 7.686, 14.77], [9.657, 10.022, 19.383], [6.09, 8.568, 23.577], [4.339, 3.357, 21.605], [7.842, 8.612, 21.622], [6.266, 9.923, 19.649], [4.323, 10.434, 17.924], [6.086, 5.757, 23.622], [6.085, 0.511, 23.629], [9.1, 2.648, 16.046], [5.31, 7.469, 19.099], [9.542, 6.152, 18.166], [4.376, 9.137, 19.526], [4.379, 3.907, 19.621], [6.143, 4.934, 19.706], [4.338, 0.829, 21.808], [7.939, 3.584, 19.587], [0.802, 3.52, 19.524], [4.337, 9.864, 23.205], [0.838, 0.831, 21.808], [0.838, 4.611, 23.195], [8.067, 8.967, 19.497], [4.34, 8.609, 21.621], [8.633, 0.078, 13.376], [7.836, 4.609, 23.193], [1.084, 2.528, 17.683], [2.588, 0.514, 23.626], [1.318, 10.103, 17.498], [7.856, 7.461, 18.06], [6.008, 2.862, 16.34], [2.59, 7.2, 22.102], [9.584, 3.318, 23.568], [9.567, 4.859, 19.725], [9.561, 7.505, 19.999], [2.59, 1.086, 18.193], [0.835, 8.962, 19.377], [9.591, 8.57, 23.578], [6.22, 6.105, 17.945], [0.634, 7.473, 17.974], [6.219, 2.336, 19.878], [7.838, 6.085, 21.81], [9.587, 1.948, 22.097], [2.59, 7.558, 19.843], [9.589, 7.201, 22.103], [2.59, 5.758, 23.623], [9.531, 0.047, 15.418], [3.718, 6.943, 14.211], [0.839, 4.962, 17.988], [2.516, 10.115, 19.705], [2.589, 3.318, 23.56], [0.833, 3.358, 21.611], [9.589, 0.513, 23.63], [2.588, 1.947, 22.091], [7.837, 3.358, 21.608], [4.279, 5.237, 17.87], [9.588, 5.758, 23.623], [0.84, 6.082, 21.809], [8.724, 1.84, 12.524], [0.838, 8.608, 21.621], [0.469, 3.85, 16.185], [0.838, 9.865, 23.204], [6.089, 7.2, 22.101], [6.087, 3.316, 23.562], [2.416, 6.298, 18.281], [7.337, 0.808, 14.925], [9.551, 2.35, 19.934], [4.339, 6.083, 21.804], [2.588, 8.57, 23.575], [2.617, 4.412, 12.2], [0.891, 7.921, 12.739], [10.303, 9.609, 13.013], [5.719, 2.022, 14.484], [4.102, 3.883, 16.263], [6.279, 5.738, 15.882], [5.921, 1.238, 18.085], [7.749, 4.235, 15.88], [4.77, 3.196, 11.45], [4.148, 2.603, 18.161], [9.59, 5.286, 16.18], [2.396, 2.182, 19.972], [2.574, 4.786, 19.78], [3.091, 7.48, 16.777], [0.889, 9.548, 15.588], [7.851, 0.754, 17.549], [1.098, 0.369, 11.873], [7.178, 3.242, 10.835], [5.575, 6.182, 13.968]]}, "structure_after_r2SCAN": {"cell_angstrom": [10.5, 10.5, 29.0], "elements": "Si O O O O O Si Si Si O O Si O O O O Si O Si O O Si Si O O O Si O O Si O O Si Si O Si O Si O O Si Si Si O O O O O Si O O O O O O O O O Si O O O Si O Si O Si O O O Si O Hf Hf Hf O O O O O O O O O O O O Hf Hf Hf O O Hf Hf Hf O Hf Hf O Hf Hf O O O O O Hf O O O Hf Hf O Hf O O O Hf O Hf O O O O O O O O Hf O O O O O O Hf Hf Hf O Hf O O O O O Mg O In In O In Mg O O O O O O In O In O In", "tags": "1110001011101001010110000001010001111000110010010101001010110110100101012222112221122111111211222121212111221111211122122111122222122121222111221111111111111111111", "positions_angstrom": [[2.36, 7.054, 15.012], [8.952, 5.418, 9.98], [4.053, 10.118, 9.805], [1.648, 9.165, 5.748], [3.771, 7.743, 5.371], [7.476, 1.032, 6.011], [7.843, 3.426, 12.304], [8.667, 5.42, 8.425], [3.704, 3.604, 12.586], [2.03, 5.469, 15.532], [2.089, 2.192, 11.407], [5.131, 8.196, 6.158], [2.88, 2.247, 15.907], [7.151, 5.95, 8.305], [3.136, 3.356, 7.314], [10.588, 6.534, 11.791], [9.757, 3.975, 6.402], [3.541, 2.184, 13.496], [4.71, 3.02, 7.286], [6.882, 3.637, 13.615], [2.033, 4.222, 9.53], [0.182, 9.459, 6.364], [2.316, 7.725, 6.067], [6.136, 0.165, 8.034], [9.752, 8.157, 6.027], [8.655, 4.036, 7.591], [6.038, 0.501, 6.474], [0.985, 3.083, 14.355], [9.465, 2.635, 5.597], [1.629, 3.679, 11.005], [4.958, 1.707, 6.348], [1.26, 6.576, 5.648], [10.224, 6.617, 6.212], [3.552, 8.984, 10.884], [1.706, 0.5, 14.135], [5.765, 2.632, 10.311], [2.113, 9.208, 11.553], [5.891, 5.716, 7.316], [1.317, 1.88, 8.615], [0.708, 3.971, 7.119], [5.671, 10.3, 9.531], [8.239, 1.281, 15.993], [0.189, 0.71, 8.774], [9.818, 6.382, 7.784], [7.19, 9.459, 12.659], [0.458, 9.828, 7.94], [9.933, 0.17, 5.649], [6.386, 6.997, 12.132], [9.016, 1.282, 6.365], [8.688, 4.783, 12.486], [6.062, 6.858, 6.142], [10.352, 0.414, 10.29], [9.345, 1.273, 7.986], [4.539, 5.926, 8.207], [3.586, 7.577, 10.06], [2.402, 7.455, 7.677], [7.479, 5.253, 17.557], [9.585, 5.311, 5.474], [2.159, 1.991, 14.495], [4.404, 4.41, 13.846], [4.741, 8.423, 7.728], [4.674, 8.974, 12.068], [9.752, 5.295, 11.362], [5.104, 2.772, 8.83], [6.228, 8.553, 11.732], [5.697, 9.625, 5.651], [1.774, 3.389, 8.184], [0.078, 3.89, 11.201], [5.662, 4.224, 6.716], [6.073, 1.057, 10.504], [3.788, 7.325, 8.484], [6.432, 8.989, 10.161], [3.997, 5.228, 22.872], [7.497, 10.48, 22.89], [5.746, 2.563, 21.775], [7.497, 1.448, 21.497], [1.011, 7.859, 14.515], [9.368, 10.622, 19.158], [5.748, 9.186, 23.259], [3.998, 3.975, 21.287], [7.5, 9.23, 21.304], [5.904, 10.488, 19.417], [3.989, 10.931, 17.638], [5.744, 6.375, 23.304], [5.743, 1.129, 23.311], [8.776, 2.823, 15.977], [5.029, 8.014, 18.834], [9.21, 6.67, 17.791], [4.029, 9.667, 19.233], [4.027, 4.478, 19.318], [5.824, 5.492, 19.401], [3.997, 1.447, 21.49], [7.603, 4.178, 19.284], [0.464, 4.095, 19.216], [3.996, 10.482, 22.886], [0.496, 1.449, 21.49], [0.496, 5.229, 22.877], [7.736, 9.603, 19.063], [3.999, 9.227, 21.303], [8.516, 0.196, 13.289], [7.495, 5.228, 22.875], [0.739, 3.025, 17.455], [2.246, 1.132, 23.308], [1.046, 10.583, 17.25], [7.532, 7.987, 17.676], [5.789, 3.116, 16.187], [2.248, 7.818, 21.784], [9.243, 3.936, 23.25], [9.243, 5.458, 19.395], [9.235, 8.106, 19.619], [2.267, 1.614, 17.939], [0.496, 9.52, 19.068], [9.25, 9.188, 23.26], [5.9, 6.631, 17.651], [0.298, 8.035, 17.553], [5.927, 2.9, 19.572], [7.497, 6.703, 21.492], [9.246, 2.566, 21.779], [2.258, 8.123, 19.485], [9.248, 7.819, 21.785], [2.248, 6.376, 23.305], [9.297, 0.198, 15.322], [3.403, 7.098, 13.822], [0.511, 5.497, 17.641], [2.189, 10.68, 19.48], [2.248, 3.936, 23.242], [0.492, 3.976, 21.293], [9.248, 1.131, 23.311], [2.247, 2.565, 21.773], [7.496, 3.976, 21.29], [3.943, 5.757, 17.601], [9.246, 6.376, 23.305], [0.498, 6.701, 21.491], [8.587, 1.982, 12.497], [0.497, 9.226, 21.303], [0.195, 4.206, 15.877], [0.497, 10.483, 22.886], [5.747, 7.818, 21.783], [5.745, 3.934, 23.244], [2.075, 6.811, 17.968], [7.111, 0.965, 14.764], [9.207, 2.949, 19.624], [3.998, 6.701, 21.486], [2.247, 9.188, 23.257], [2.53, 4.553, 12.073], [0.753, 8.076, 12.524], [10.202, 9.756, 12.944], [5.572, 2.249, 14.327], [3.93, 4.286, 16.029], [5.851, 5.993, 15.645], [5.636, 1.674, 17.876], [7.464, 4.497, 15.618], [4.714, 3.169, 11.438], [3.849, 3.119, 17.929], [9.268, 5.565, 15.828], [2.077, 2.789, 19.685], [2.219, 5.376, 19.485], [2.82, 7.836, 16.371], [0.673, 9.675, 15.454], [7.504, 0.76, 17.358], [1.084, 0.497, 11.877], [7.101, 3.4, 10.834], [5.286, 6.369, 13.678]]}, "run_times": ["melt and quench of 2 cells with the learned potential PET-MAD, 64 runs (163 atoms): 2,043 to 5,865 s each on 4 vCPUs (AMD EPYC, Intel Xeon).", "r²SCAN relaxation, 128 runs (163 atoms): 87 to 713 s each on 16 vCPUs (AMD EPYC, Intel Xeon).", "HSE06 single point, 4 runs (163 atoms): 634 to 851 s each on 16 vCPUs (AMD EPYC, Intel Xeon)."]}